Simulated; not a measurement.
{"film": "amorphous In–Ga–Zn oxide (In:Ga:Zn = 2:1:2)", "defect": "one H in an oxygen vacancy", "method": "Plane-wave PAW DFT in VASP 6.6.1, with the potentials In_d, Ga_d_GW, Zn, O and H, at 450 eV, in a periodic amorphous cell of about 72 metal atoms, made self-consistent at the one k-point (¼, ¼, ¼). Each run begins with a rough one in PBEsol, which in a charged cell gives a BRMIX warning, as it starts from neutral atoms. Every run is a single point at a structure that r²SCAN relaxed in our DFT code, in a cell that a learned potential had quenched. A defect's structure is a minimum from a search about one site. It needn't be the lowest there, nor its charge the stable one. The cell has one defect for about 100 O, and a uniform background cancels any charge. Its O are matched to the perfect film's by the least movement, which also names any vacant site, and a distance from the defect is from the nearest of that site and its H. r²SCAN and LAK are meta-GGAs, and HSE06 is a screened hybrid. A hyperfine coupling, as ESR or ENDOR sees it, is between the cell's one unpaired electron and a nucleus, with the atoms at rest, scalar relativity and no spin–orbit coupling. It has an isotropic (Fermi contact) part and a dipolar one, and its principal values include both. The core's polarisation is included for O, and left out for the metals. The nuclear g-factors are 5.586 for ¹H, −0.758 for ¹⁷O, 1.231 for ¹¹⁵In, 1.344 for ⁶⁹Ga and 0.350 for ⁶⁷Zn, from PySCF's table. An atom's spin is that within its own sphere, so the atoms' spins add up to less than one, and H's small sphere holds only about 37% of a neutral H atom's. The spread is the share of the atoms over which the spin lies, by the participation ratio of their spins' sizes. The pattern's standard deviation is that in field of all the ESR lines together, resolved splittings included, from the couplings of all the cell's In, Ga and H, taken as those isotopes, over all directions, at a g of 2 and in a much greater field. It isn't one line's width, and where one nucleus gives most of it, ESR may see separate lines. In, Ga and Zn count as bonded to O within 2.65, 2.35 and 2.5 Å, and to H within 2.45, 2.2 and 2.25, and H to O within 1.3.", "film's_making": "The film is modelled by 7 cubic, periodic and stoichiometric cells of 161 atoms, with no surface and no hydrogen of their own. A learned potential cooled each from a melt, at 10 K/ps from 1,900 to 700 K, at no pressure. 1 more of this film's cells was dropped for beginning to crystallise. r²SCAN relaxed the cells to zero pressure, though a cube keeps a shear stress of about 1 GPa, and aged them: it put a vacancy (neutral, and +2) or a proton at each O, or a hydride beside each metal atom, relaxed, undid that and relaxed again, and kept any form that was over 0.04 eV lower with no O–O or metal–metal bond. A wider search can still find lower ones. A sputtered or ALD film isn't made so, and its structure may differ.", "known_errors": "Such a form is almost never the stable one, and many sites have none. Of about 2,100, 99% lay over the mean of the two neighbouring charges in HSE06, and a neutral H atom by 1.7 to 3.2 eV. In eight small radicals in r²SCAN, each element's largest principal values were on average within 3% of those of PySCF with all electrons. In another, whose spin lies in a p orbital of O, r²SCAN's isotropic part there was 50% too large, and HSE06's 4%. At a Zn with spin in its d shell, the core's term that is left out can exceed the isotropic coupling. In six defects' cells in r²SCAN, four k-points moved the largest isotropic coupling by at most 3%, though in three the gap closed, so a larger cell, which wasn't tried, might not hold the electron so. LAK's and HSE06's values are at r²SCAN's structure, and would differ at their own. No second code has repeated a film.", "lab_check": "Against the largest principal values at ten nuclei, of interstitial Zn in ZnSe, H in CaF₂, muonium in MgO and the radicals ZnH, GaO and InO, HSE06's median miss was 5%, with eight within 30%, which passes our bars of 15% and three quarters. r²SCAN's was 5%, and LAK's 6%. But the only Ga and In among them, in GaO and InO, were 46 and 68% too small in HSE06, 30 and 44% in r²SCAN, and 10 and 12% in LAK. We found no measured coupling of a vacancy, or in a film.", "series": "Hyperfine couplings: single H atoms in oxygen vacancies in amorphous In–Ga–Zn oxide (In:Ga:Zn = 2:1:2)", "cell": {"name": "cell 7, site 71", "atoms_with_no_defect": "In28 Ga14 Zn28 O91", "side_Å": 12.69, "film's_density_g/cm³": 6.03}, "charge": "0", "hydrogen_is": "H on metal", "metals_about_the_vacant_site_in_the_perfect_film": "In2Ga", "about_this_form": ["A wider search in r²SCAN has since found a lower form at this site and charge."], "electrons": "one more than O²⁻, OH⁻, H⁻ and H₂ need", "spin's_spread": {"r²SCAN": 0.034, "LAK": 0.033, "HSE06": 0.03}, "atom_with_the_most_spin_in_its_sphere": {"r²SCAN": "In 26", "LAK": "In 26", "HSE06": "In 26"}, "nuclei,_which_are_any_H_and_the_atoms_with_the_most_spin_or_contact_density": [{"nucleus": "¹H of atom 160", "neighbours_(and_how_many_O_each_metal_has)": "Ga at 1.75 Å (4 O), Ga at 1.87 Å (4 O); nearest O at 2.56 and 2.60 Å", "spin_in_s,_p_and_d": {"r²SCAN": "0.029 0.001 0.000", "LAK": "0.027 0.001 0.000", "HSE06": "0.026 0.001 0.000"}, "isotropic_coupling_MHz": {"r²SCAN": 114, "LAK": 106, "HSE06": 101}, "principal_values_MHz": {"r²SCAN": [111, 112, 120], "LAK": [102, 103, 112], "HSE06": [97, 98, 108]}}, {"nucleus": "¹¹⁵In of atom 26", "neighbours": "O at 2.09, 2.14 and 2.15 Å; nearest metal Ga at 2.95 Å", "from_the_defect_Å": 1.79, "in_the_perfect_film": "O at 2.04, 2.05, 2.10 and 2.15 Å; nearest metal Ga at 2.92 Å", "moved_from_there_Å": 0.4, "spin_in_s,_p_and_d": {"r²SCAN": "0.169 0.097 0.000", "LAK": "0.181 0.105 -0.005", "HSE06": "0.197 0.095 0.003"}, "isotropic_coupling_MHz": {"r²SCAN": 5437, "LAK": 5733, "HSE06": 5637}, "principal_values_MHz": {"r²SCAN": [5338, 5340, 5634], "LAK": [5622, 5626, 5951], "HSE06": [5530, 5535, 5845]}}, {"nucleus": "¹⁷O of atom 109", "neighbours_(and_how_many_O_each_metal_has)": "Zn at 1.98 Å (4 O), In at 2.12 Å (6 O), In at 2.14 Å (3 O)", "from_the_defect_Å": 3.44, "in_the_perfect_film": "Zn at 1.98 Å (4 O), In at 2.05 Å (4 O), In at 2.12 Å (5 O)", "moved_from_there_Å": 0.09, "spin_in_s,_p_and_d": {"r²SCAN": "0.004 0.075 0.000", "LAK": "0.004 0.076 0.000", "HSE06": "0.005 0.079 0.000"}, "isotropic_coupling_MHz": {"r²SCAN": -38.0, "LAK": -39.3, "HSE06": -39.0}, "principal_values_MHz": {"r²SCAN": [-23.2, -23.6, -67.3], "LAK": [-25.3, -25.7, -66.7], "HSE06": [-23.1, -23.6, -70.3]}}, {"nucleus": "¹⁷O of atom 103", "neighbours_(and_how_many_O_each_metal_has)": "Ga at 2.01 Å (5 O), In at 2.09 Å (3 O), In at 2.23 Å (6 O), In at 2.49 Å (6 O)", "from_the_defect_Å": 3.33, "in_the_perfect_film": "Ga at 2.00 Å (5 O), In at 2.15 Å (4 O), In at 2.24 Å (6 O), In at 2.40 Å (6 O)", "moved_from_there_Å": 0.09, "spin_in_s,_p_and_d": {"r²SCAN": "0.004 0.048 0.000", "LAK": "0.004 0.051 0.000", "HSE06": "0.004 0.047 0.000"}, "isotropic_coupling_MHz": {"r²SCAN": -34.7, "LAK": -35.1, "HSE06": -34.9}, "principal_values_MHz": {"r²SCAN": [-24.9, -25.2, -54.0], "LAK": [-25.6, -25.8, -53.8], "HSE06": [-25.0, -25.4, -54.2]}}, {"nucleus": "⁶⁹Ga of atom 37", "neighbours": "O at 1.91, 1.93, 2.03 and 2.04 Å; H at 1.75 Å; nearest metal In at 2.95 Å", "from_the_defect_Å": 1.58, "in_the_perfect_film": "O at 1.90, 1.91, 1.93, 1.94 and 2.04 Å; nearest metal Zn at 3.06 Å", "moved_from_there_Å": 0.4, "spin_in_s,_p_and_d": {"r²SCAN": "-0.003 0.008 0.013", "LAK": "-0.005 0.005 0.013", "HSE06": "-0.002 0.010 0.013"}, "isotropic_coupling_MHz": {"r²SCAN": -64, "LAK": -95, "HSE06": -50}, "principal_values_MHz": {"r²SCAN": [-38, -76, -77], "LAK": [-66, -108, -110], "HSE06": [-24, -63, -64]}}, {"nucleus": "¹¹⁵In of atom 10", "neighbours": "O at 2.09, 2.12, 2.13, 2.21, 2.23 and 2.46 Å; nearest metal Zn at 2.88 Å", "from_the_defect_Å": 5.36, "in_the_perfect_film": "O at 2.10, 2.12, 2.15, 2.21, 2.24 and 2.50 Å; nearest metal Ga at 2.91 Å", "moved_from_there_Å": 0.06, "spin_in_s,_p_and_d": {"r²SCAN": "0.002 0.001 0.001", "LAK": "0.002 0.001 0.001", "HSE06": "0.002 0.001 0.001"}, "isotropic_coupling_MHz": {"r²SCAN": 68.8, "LAK": 50.7, "HSE06": 57.4}, "principal_values_MHz": {"r²SCAN": [67.4, 67.5, 71.7], "LAK": [49.1, 49.2, 53.8], "HSE06": [55.9, 56.0, 60.3]}}, {"nucleus": "¹¹⁵In of atom 19", "neighbours": "O at 2.12, 2.16, 2.18, 2.19, 2.19 and 2.51 Å; nearest metal Zn at 2.99 Å", "from_the_defect_Å": 3.95, "in_the_perfect_film": "O at 2.10, 2.11, 2.12, 2.17 and 2.18 Å; nearest metal Zn at 2.94 Å", "moved_from_there_Å": 0.28, "spin_in_s,_p_and_d": {"r²SCAN": "-0.001 -0.001 0.000", "LAK": "-0.002 -0.002 0.000", "HSE06": "-0.001 -0.001 0.000"}, "isotropic_coupling_MHz": {"r²SCAN": -35.1, "LAK": -41.4, "HSE06": -33.6}, "principal_values_MHz": {"r²SCAN": [-34.3, -34.6, -36.3], "LAK": [-40.2, -41.0, -42.9], "HSE06": [-32.8, -33.2, -34.8]}}], "ESR_pattern's_standard_deviation_mT": {"whole": {"r²SCAN": 558.1, "LAK": 588.5, "HSE06": 578.6}, "without_the_nucleus_that_adds_most": {"r²SCAN": 9.5, "LAK": 8.6, "HSE06": 8.0}}, "run_times": ["r²SCAN single point with spin, and hyperfine couplings, in VASP (161 atoms): 2,454 s on 16 vCPUs (AMD EPYC).", "LAK single point with spin, and hyperfine couplings, in VASP (161 atoms): 3,292 s on 16 vCPUs (AMD EPYC).", "HSE06 single point with spin, and hyperfine couplings, in VASP (161 atoms): 3,190 s on 32 vCPUs (Intel Xeon)."]}